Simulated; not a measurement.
{"formula": "Ba2O(SO4)", "space_group": "C2/m", "property": "electric field gradients and quadrupole couplings", "method": {"name": "r²SCAN", "program": "dft", "known_error": "In our tests on 74 crystals, 83 quadrupole couplings of various elements lay typically 10% from the measured ones, and within 25% four times in five, though small ones can be far off."}, "notes": ["The gradients are for atoms at rest. Vzz is the tensor's principal value of largest size. A coupling is the size of eQVzz/h, for the isotope's tabulated quadrupole moment Q (Stone, IAEA, INDC(NDS)-0833, 2021). A site's number counts its element's sites in the structure's order.", "The remaining notes are on the crystal's structure and ground state.", "The gap in r²SCAN is typically 20 to 30% too narrow, by our tests."], "values": {"sites": {"Ba1": {"Vzz_1e21_V_per_m2": 8.61, "asymmetry": 0.54, "isotope": "137Ba", "quadrupole_coupling_size_MHz": 49.2, "highest_NQR_line_MHz": 25.7}, "Ba2": {"Vzz_1e21_V_per_m2": -13.1, "asymmetry": 0.77, "isotope": "137Ba", "quadrupole_coupling_size_MHz": 74.7, "highest_NQR_line_MHz": 40.9}, "S": {"Vzz_1e21_V_per_m2": -0.86, "asymmetry": 0.55, "isotope": "33S", "quadrupole_coupling_size_MHz": 1.45, "highest_NQR_line_MHz": 0.759}, "O1": {"Vzz_1e21_V_per_m2": -1.59, "asymmetry": 0.46, "Vzz_axis": "along b", "isotope": "17O", "quadrupole_coupling_size_MHz": 0.983, "highest_NQR_line_MHz": 0.284}, "O2": {"Vzz_1e21_V_per_m2": 13.3, "asymmetry": 0.06, "Vzz_axis": "towards a neighbouring S", "isotope": "17O", "quadrupole_coupling_size_MHz": 8.21, "highest_NQR_line_MHz": 2.46}, "O3": {"Vzz_1e21_V_per_m2": 13.0, "asymmetry": 0.1, "Vzz_axis": "towards a neighbouring S", "isotope": "17O", "quadrupole_coupling_size_MHz": 8.07, "highest_NQR_line_MHz": 2.42}, "O4": {"Vzz_1e21_V_per_m2": 13.5, "asymmetry": 0.09, "Vzz_axis": "towards a neighbouring S", "isotope": "17O", "quadrupole_coupling_size_MHz": 8.34, "highest_NQR_line_MHz": 2.5}}}, "structure": {"cell": {"a": 14.367, "b": 5.845, "c": 7.504, "beta": 116.17}, "sites": [["Ba", "4i", 0.0224, 0, 0.2736], ["Ba", "4i", 0.3473, 0, 0.8906], ["S", "4i", 0.3315, 0, 0.3525], ["O", "4g", 0, 0.2479, 0], ["O", "4i", 0.221, 0, 0.3153], ["O", "4i", 0.3995, 0, 0.5679], ["O", "8j", 0.1489, 0.2918, 0.7412]], "relaxed_in": "r²SCAN", "starting_structure": "a calculated one from the Open Quantum Materials Database"}, "ground_state": {"method": "r²SCAN", "program": "dft", "energy_above_hull_meV_per_atom": 28, "magnetic_order": "none"}, "notes_on_the_results": {"notes": ["By Löwdin's projections, O2's p orbital along the axis of Vzz holds 1.44 electrons, and the two across it 1.78 each on average; O3's p orbital along the axis of Vzz holds 1.43 electrons, and the two across it 1.77 each on average; O4's p orbital along the axis of Vzz holds 1.44 electrons, and the two across it 1.78 each on average. These counts move charge from anions to cations, so they compare only between sites with like neighbours, and to about 0.03 electron. In our tests such counts followed large changes of a gradient, but not always those of about 10%."]}, "run_times": {"this_property": ["r²SCAN single point with electric field gradients (16 atoms, 135 k-points): 8 s on 16 vCPUs (AMD EPYC).", "r²SCAN single point (16 atoms, 135 k-points): 11 s on 16 vCPUs (AMD EPYC).", "Together these used 5.1 vCPU-minutes."]}}